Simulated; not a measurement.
{"molecule": "Nb(NtBu)(NEt2)3", "what": "The cross section and rate for the ionisation of (tert-butylimido)tris(diethylamido)niobium (TBTDEN) by electrons, with its polarisability, in the gas", "formula": "C16H39N4Nb", "ligands": {"NtBu": "tert-butylimido", "NEt2": "diethylamido"}, "about": "Each species is calculated as one molecule in vacuum, in its lowest form found. Molecules are chosen to fill series, and some have never been made.", "series": ["The ions of Nb(NtBu)X3, in the gas", "The ions of Nb(NtBu)(NEt2)ₙ, in the gas"], "method": {"structure": "The lowest form found of the neutral, a singlet, from starts that the learned potential OrbMol-v2 proposed. It was relaxed in ωB97X-D3(BJ), in PySCF.", "cross_section": "The binary-encounter-Bethe (BEB) model of Kim and Rudd (Phys. Rev. A 50, 3954), a formula with no fitted constant, on the binding and kinetic energies of Hartree–Fock orbitals from PySCF 2.15.1. Those are in def2-TZVP. The level with the largest share (93%) of the orbital that ωB97X-D3(BJ)'s ion lacks is moved to ωB97M-V's vertical ionisation energy, as is any that lies above that, and the others keep Hartree–Fock's energies, which are often too deep. The rates depend strongly on those levels, so they're rougher than the peak. It's the total over all the ions that a collision gives, but leaves out excitation followed by autoionisation. Orbitals of like energies are listed together. Atoms beyond Ne have that basis uncontracted, and SBKJC core potentials, after Huo and Kim (Chem. Phys. Lett. 319, 576). Ionisation from those cores is left out.", "dipole_and_polarisability": "ωB97M-V without its VV10 term, in PySCF, with all electrons in x2c-TZVPPall and diffuse functions. The polarisability is the electronic part alone, from the dipole in small static fields."}, "checks_against_measurements": ["On 1 measured peak cross section of a transition metal's compound, BEB on Hartree–Fock's levels is off by 0.30 Å² (2.0%), but that is too few to judge. BEB on G₀W₀'s levels is off by 9.7%.", "The rates, and the cross sections away from the peak, aren't checked.", "On 16 measured polarisabilities (of hydrides, halides, three metallocenes and OsO4), ωB97M-V is off by a mean of 0.31 Å³ (3.6%), which passes the limit of 6% that was set beforehand, as do its trends. It had no case like this one, so this counts as unchecked."], "vertical_ionisation_energy_eV": {"ωB97M-V": 7.19, "PBE0-D3(BJ)": 6.73, "r²SCAN-D4": 6.49, "B2GP-PLYP-D3(BJ)": 7.03}, "Hartree–Fock_orbitals_[binding_eV,kinetic_eV,electrons]": [[8.6, 44.7, 2, "moved to the ionisation energy"], [9.2, 42.4, 4], [10.0, 41.4, 4], [12.0, 39.3, 6], [12.8, 33.4, 6], [13.0, 33.1, 4], [13.2, 38.4, 2], [13.5, 33.4, 6], [13.8, 29.4, 8], [14.2, 30.2, 6], [14.5, 27.8, 6], [15.2, 31.6, 6], [15.5, 29.7, 8], [16.2, 27.9, 6], [16.8, 29.0, 4], [17.3, 27.2, 6], [17.5, 26.8, 2], [18.0, 25.4, 2], [19.5, 40.9, 2], [20.9, 37.2, 6], [23.0, 35.2, 4], [23.4, 34.7, 2], [25.1, 34.7, 4], [25.9, 40.6, 6], [26.0, 43.4, 2], [27.7, 36.3, 6], [30.9, 41.7, 2], [31.9, 45.5, 6], [46.7, 45.0, 6], [76.0, 31.0, 2], [305.5, 435.9, 32], [422.2, 601.9, 8]], "BEB_cross_section_Å²": {"8 eV": 0.186, "10 eV": 0.869, "12 eV": 2.29, "15 eV": 6.54, "20 eV": 18.3, "30 eV": 36.3, "50 eV": 51.7, "70 eV": 55.2, "100 eV": 54.1, "200 eV": 43.2, "500 eV": 25.4, "1000 eV": 15.4}, "its_peak": {"eV": 76, "Å²": 55.4}, "BEB_rate_coefficient_for_Maxwellian_electrons_m³_per_s": {"kT = 2 eV": {"value": 1.5e-15, "with_the_methods'_highest_and_lowest_ionisation_energies": [1.5e-15, 1.9e-15]}, "kT = 3 eV": {"value": 1.1e-14, "with_the_methods'_highest_and_lowest_ionisation_energies": [1.1e-14, 1.2e-14]}, "kT = 5 eV": {"value": 6.8e-14, "with_the_methods'_highest_and_lowest_ionisation_energies": [6.8e-14, 7.1e-14]}, "kT = 10 eV": {"value": 3.6e-13, "with_the_methods'_highest_and_lowest_ionisation_energies": [3.6e-13, 3.7e-13]}}, "in_ωB97M-V": {"dipole_moment_D": 1.03, "mean_polarisability_Å³": 41.8}, "atoms_in_ωB97X-D3(BJ)_Å": "Nb 0.000 0.000 0.000; C -3.040 -0.461 -2.572; C -1.784 -1.304 -2.304; C -2.183 -2.717 -1.849; C -0.931 -1.379 -3.580; N -1.003 -0.686 -1.259; H -3.663 -0.391 -1.668; H -2.759 0.560 -2.875; H -3.647 -0.908 -3.376; H -2.780 -2.667 -0.926; H -1.283 -3.317 -1.642; H -2.776 -3.230 -2.624; H -0.617 -0.370 -3.886; H -1.499 -1.837 -4.407; H -0.026 -1.980 -3.404; C -3.076 -0.540 1.558; C -1.888 -1.276 2.165; N -0.617 -0.674 1.785; C 0.428 -0.802 2.792; C 0.934 -2.231 2.987; H -3.017 -0.555 0.460; H -3.083 0.514 1.880; H -4.027 -1.007 1.860; H -1.931 -2.345 1.878; H -1.978 -1.249 3.268; H 0.065 -0.396 3.758; H 1.285 -0.164 2.509; H 1.330 -2.619 2.035; H 0.124 -2.898 3.318; H 1.736 -2.270 3.743; C -2.427 2.927 -0.751; C -0.959 2.721 -1.126; N -0.204 1.982 -0.121; C 0.171 2.747 1.064; C 1.280 3.774 0.824; H -2.920 1.953 -0.612; H -2.533 3.499 0.184; H -2.963 3.479 -1.542; H -0.901 2.163 -2.072; H -0.483 3.701 -1.318; H -0.714 3.250 1.500; H 0.503 2.040 1.847; H 0.971 4.539 0.096; H 2.185 3.286 0.432; H 1.540 4.293 1.761; C 3.705 1.076 -0.788; C 2.906 0.267 0.233; N 1.875 -0.583 -0.349; C 2.342 -1.615 -1.266; C 3.342 -2.593 -0.648; H 3.022 1.667 -1.420; H 4.302 0.425 -1.445; H 4.400 1.766 -0.283; H 3.593 -0.325 0.867; H 2.419 0.977 0.927; H 1.458 -2.172 -1.606; H 2.789 -1.163 -2.173; H 4.293 -2.104 -0.384; H 2.928 -3.046 0.267; H 3.575 -3.401 -1.359", "run_times": ["ωB97X-D3(BJ) relaxations of a neutral species, with its vibrations, and its single points in four functionals and with spin–orbit coupling, and its ions at that structure, its Hartree–Fock orbitals and its dipole in small fields, in PySCF (60 atoms): 11,504 s on 60 vCPUs (Intel Xeon).", "ωB97X-D3(BJ) single points of a neutral and its cation, with the neutral's Hartree–Fock orbitals, in PySCF (60 atoms): 227 s on 60 vCPUs (Intel Xeon)."]}